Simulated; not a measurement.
{"film": "amorphous In–Ga–Zn oxide (In:Ga:Zn = 1:3:2)", "defect": "two H in an oxygen vacancy", "series": "Pairs of H in oxygen vacancies in amorphous In–Ga–Zn oxide (In:Ga:Zn = 1:3:2), from site to site", "method": "Plane-wave PAW DFT in our DFT code, at the one k-point (¼, ¼, ¼) and at the film's own fixed lattice. r²SCAN found the structures, with the middle of a smooth cutoff at 330 eV in the searches and then at 540 eV. HSE06, DD-PBE0 and HISS are single points at those structures, at 510 eV. DD-PBE0 has 1/ε∞ = 0.294 of exact exchange, by the film's calculated ε∞, and HISS is a double range-separated hybrid. An even number of electrons was relaxed without spin, and then tested for a lower magnetic state in r²SCAN, but in the hybrids only at saddles with a narrow gap. \"HSE06, relaxed\" is no single point, but has each structure converged again in HSE06. At each charge DFT relaxed starting structures about the site, and for a full shell that stayed there a learned potential proposed more. The lowest form at the site was taken, which needn't be the lowest in the cell. Where hops were searched, it then settled, step by step, into any lower minimum that it reaches with its electrons kept, either over less than 0.2 eV or, if that minimum is no hop away, by a way no higher than its lowest hop. Values are for the settled form unless they say otherwise. At charge 0 only forms with both H on metals were searched, and others may lie lower. At +2, which was searched less widely, the pair is H₂, or one H on metal with a hydroxyl near it. A formation energy has the Fermi level at the conduction edge, counts O from ½O₂ and H from ½H₂ at rest, and has Kumagai and Oba's correction for a charge's images. A level (q/q′) is the Fermi level at which those charges tie. Levels are counted from the same method's conduction edge in the perfect cell, with its atoms at rest, so a negative one is in the gap and a positive one in the band. That edge is at Γ, from a 2×2×2 mesh. Electrons that spread over more than a quarter of the atoms are the band's, and give no value. Atoms' shares and charges, lengths and harmonic wavenumbers are r²SCAN's. A free energy adds the ideal gas and three modes for each atom that comes or goes, and no other change in the film's vibrations or edges. To see whether the glass itself had relaxed, each full shell's form was undone, with any missing O put back in the best of up to 25 holes. A form one hop away wasn't, and may include such a gain. It's the end of one of the lowest few hops, and others may end lower. In, Ga and Zn count as bonded to O within 2.65, 2.35 and 2.5 Å, and to H within 2.45, 2.2 and 2.25. A bond to O is broken or made if it passes that by 0.15 Å on both sides. Coordinates are in Å from the O, the vacant site, the H or the middle of two H.", "film's_making": "The film is modelled by 8 cubic, periodic and stoichiometric cells of 168 atoms, with no surface and no hydrogen of their own. A learned potential cooled each from a melt, at 10 K/ps from 1,900 to 700 K, at no pressure. r²SCAN relaxed the cells to zero pressure, though a cube keeps a shear stress of about 1 GPa, and aged them: it put a vacancy (neutral, and +2) or a proton at each O, or a hydride beside each metal atom, relaxed, undid that and relaxed again, and kept any form that was over 0.04 eV lower with no O–O or metal–metal bond. A wider search can still find lower ones. A sputtered or ALD film isn't made so, and its structure may differ.", "known_errors": "At 34 sites r²SCAN's search was repeated with twice the effort and another seed. Of their 60 forms, 49 kept their energy within 0.05 eV. Seven came out lower, by up to 0.4 eV (about 30% of r²SCAN's gap), and four higher, by up to 0.75. Forms in five compositions were relaxed again in cells eight times as large, in r²SCAN at the lower cutoff and with no new search. Some bare vacancies then gave their electrons to the band, and fell by 0.4 to 1.5 eV (30% of r²SCAN's gap or more), so the small cell can hold forms that a film wouldn't. They were all three neutral ones whose filled level lay within 0.3 eV of the conduction edge, three of 13 from there to 0.7, and seven of nine at +1 within 0.6, but none of 13 deeper forms. With electrons kept at the defect, 39 levels moved by 0.05 eV (root mean square; 4% of that gap), and 81 formation energies by 0.06, but 20 others, in which more than five atoms move over 0.5 Å, by 0.18 (15%). At the same structures, 16 r²SCAN levels differed in VASP by 0.04 eV, and 40 formation energies by 0.07 (root mean squares; 3 and 5% of the gap). From each method's conduction edge, 29 levels lay on average 0.57 eV higher in r²SCAN than in the RPA with G₀W₀'s edge, and 0.40 higher in HSE06 (19 and 14% of G₀W₀'s gap). DD-PBE0's and HISS's differed from the RPA's by 2 and 5% of it (root mean squares), though their gaps are 17% wider.", "lab_check": "We found no measured thermodynamic level or formation energy of this defect in an amorphous film, so those and their trends with composition are unchecked. HSE06's gap of amorphous InGaZnO₄ is 21% under measured ones, and DD-PBE0's and HISS's are 8 to 9% over.", "cell": {"atoms": "In12 Ga36 Zn24 O96", "side_Å": 12.82, "film's_density_g/cm³": 5.48}, "site": "cell 1, site 145 (Ga2Zn), an O that was chosen at random, apart from its cell's others", "that_O_in_the_perfect_film": {"its_metals_(and_how_many_O_each_has)": "Ga at 1.82 Å (4 O), Ga at 1.88 Å (4 O), Zn at 1.94 Å (4 O)", "Bader_charge_e": -1.31, "electron's_potential_energy_over_the_mean_at_O_eV": -0.2, "atoms_within_3.5_Å_xyz": "O 0.00 0.00 0.00; Ga 1.64 -0.39 0.68; Ga -1.20 0.41 1.38; Zn -1.09 -0.95 -1.30; O -2.32 1.20 0.13; O 1.28 -0.19 2.47; O -1.62 -1.29 2.01; O 2.84 0.77 0.00; O 2.34 -2.05 0.34; Ga -1.54 2.72 -0.63; O -0.54 -2.95 -1.26; O 0.16 3.00 -1.28; O -1.19 -0.33 -3.11; O -1.15 1.54 2.79; In 2.09 2.67 -0.34; O -2.82 -1.82 -0.65"}, "cell's_gap_eV": {"r²SCAN": 1.62, "HSE06": 2.77, "DD-PBE0": 3.9, "HISS": 3.68, "HSE06, relaxed": 2.83}, "calculated_static_permittivity_in_the_correction": 11.3, "charges": [{"charge": "+2", "starting_structures": "31", "hydrogen_is": "one H on metal and a hydroxyl", "hydrogen": [{"nearest_O_Å": 2.427, "its_metals": "Ga at 1.57 Å (3 O), Zn at 1.82 Å (4 O)", "other_H_Å": 3.987, "Bader_charge_e": -0.41}, {"nearest_O_Å": 0.985, "next_O_Å": 1.86, "between_those_O_Å": 2.84, "nearest_O's_metals": "Zn at 1.96 Å (4 O), In at 2.11 Å (6 O)", "other_H_Å": 3.987, "Bader_charge_e": 0.63}], "from_the_chosen_site_Å": 1.42, "film's_change": {"furthest_move": "O by 0.87 Å", "move_over_0.5_Å": "2 O and 1 Ga", "bonds_broken": "1 Ga–O", "bonds_made": "2 Ga–O and 1 Zn–O"}, "atoms_within_3.5_Å_xyz": "Ga 1.07 -1.56 -0.16; H -0.11 -1.60 -1.18; H 0.11 1.60 1.18; O -2.08 -0.23 -0.79; O 0.74 -1.35 1.63; O 0.95 2.03 0.89; O 2.32 -0.35 -0.73; Ga -2.20 -0.50 1.00; In 1.64 1.56 -1.04; O -1.31 0.72 2.00; O -0.24 1.90 -2.01; Ga -1.92 1.51 -1.38; Zn -1.75 -1.89 -1.92; O -2.09 2.71 0.05; O -2.20 -2.31 1.30", "H's_wavenumbers_cm⁻¹": [3337, 1987, 1035, 769, 634, 547], "formation_energy_eV": {"r²SCAN": 2.49, "HSE06": 2.84, "DD-PBE0": 3.81, "HISS": 3.79, "HSE06, relaxed": 2.92}, "of_which_the_images'_correction_in_r²SCAN_eV": 0.5, "to_add_for_a_free_energy_eV": {"for its O, against 0.2 bar of O₂": {"100 °C": -0.4}, "for its H, against 0.05 bar of H₂": {"100 °C": 0.74}, "note": "Those two gases can't be in equilibrium together. In H₂, water sets a far lower potential for O, which wasn't calculated."}}, {"charge": "+1", "starting_structures": "2, of which 1 trapped their charge elsewhere in the film and 1 gave electrons to the conduction band", "no_form": "r²SCAN found none here, and the hybrids weren't tried."}, {"charge": "0", "starting_structures": "38", "hydrogen_is": "two H on metals", "hydrogen": [{"nearest_O_Å": 2.441, "its_metals": "Ga at 1.58 Å (3 O)", "other_H_Å": 2.351, "Bader_charge_e": -0.45}, {"nearest_O_Å": 2.724, "its_metals": "Ga at 1.64 Å (3 O), Zn at 1.71 Å (3 O)", "other_H_Å": 2.351, "Bader_charge_e": -0.45}], "from_the_chosen_site_Å": 0.48, "film's_change": {"furthest_move": "O by 0.51 Å", "move_over_0.5_Å": "1 O"}, "atoms_within_3.5_Å_xyz": "H -0.07 0.93 0.72; H 0.07 -0.93 -0.72; Ga 1.30 -0.81 0.36; Ga -1.36 0.29 1.37; Zn -1.35 -1.41 -1.54; O 1.05 -0.67 2.18; O -2.47 0.74 -0.08; O 2.56 0.36 -0.20; O -1.71 -1.54 1.65; O -0.05 2.60 -1.47; Ga -1.74 2.31 -0.80; In 1.88 2.29 -0.51; O 2.16 -2.45 0.17", "H's_wavenumbers_cm⁻¹": [1833, 1767, 887, 857, 604, 552], "formation_energy_eV": {"r²SCAN": 4.17, "HSE06": 4.17, "DD-PBE0": 4.22, "HISS": 4.45, "HSE06, relaxed": 4.16}, "to_add_for_a_free_energy_eV": {"for its O, against 0.2 bar of O₂": {"100 °C": -0.4}, "for its H, against 0.05 bar of H₂": {"100 °C": 0.63, "250 °C": 0.87}, "note": "Those two gases can't be in equilibrium together. In H₂, water sets a far lower potential for O, which wasn't calculated."}}], "level_(+2/0)_from_the_conduction_edge_eV": {"r²SCAN": 0.84, "HSE06": 0.67, "DD-PBE0": 0.2, "HISS": 0.33, "HSE06, relaxed": 0.62}, "stable_charge_at_the_conduction_edge,_before_any_hop": {"r²SCAN": "+2", "HSE06": "+2", "DD-PBE0": "+2", "HISS": "+2", "HSE06, relaxed": "+2"}, "those_methods_agree_on_it": true, "formation_energy_of_this_site's_vacancy_with_no_H,_before_any_settling_elsewhere,_by_charge_eV": {"+2": {"r²SCAN": 4.46, "HSE06": 4.87, "DD-PBE0": 5.94, "HISS": 6.16, "HSE06, relaxed": 4.95}, "0": {"r²SCAN": 3.6, "HSE06": 3.48, "DD-PBE0": 3.57, "HISS": 3.84, "HSE06, relaxed": 3.49}}, "energy_of_filling_it_from_H₂,_for_each_H,_with_electrons_at_the_conduction_edge_eV": {"from charge 0 to 0": {"r²SCAN": 0.28, "HSE06": 0.34, "DD-PBE0": 0.32, "HISS": 0.3, "HSE06, relaxed": 0.33}, "from charge +2 to 0": {"r²SCAN": -0.15, "HSE06": -0.35, "DD-PBE0": -0.86, "HISS": -0.85, "HSE06, relaxed": -0.4}}, "note_on_the_runs": "A run of rough relaxations has up to four, with the time of all and the steps of the longest.", "run_times": ["rough r²SCAN relaxations of a search, in our DFT code, 23 runs (168 to 169 atoms): 8 to 34 s each on one H200.", "relaxations with a learned potential, and not DFT, 2 runs (169 atoms): 6 to 14 s each on one shared H100.", "r²SCAN relaxation and single point, in our DFT code, 3 runs (168 to 169 atoms): 15 to 17 s each on one H200.", "single points in HSE06, DD-PBE0, HISS, with the search for lower states, in our DFT code, 3 runs (168 to 169 atoms): 44 to 59 s each on one H200.", "HSE06 relaxation and single point, in our DFT code, 3 runs (168 to 169 atoms): 24 to 25 s each on one H200.", "r²SCAN force constants by finite differences, in our DFT code, 3 runs (168 to 169 atoms): 12 to 18 s each on one H200.", "the molecule O₂ in each method, in our DFT code (2 atoms): 68 s on one H200.", "the molecule H₂ in each method, in our DFT code (2 atoms): 68 s on one H200.", "single points in r²SCAN, HSE06, DD-PBE0, HISS, with the search for lower states, in our DFT code (168 atoms): 123 s on one H200.", "single points in HSE06, with the search for lower states, in our DFT code (168 atoms): 35 s on one H200."]}